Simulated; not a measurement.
{"formula": "SrAcCrO4", "space_group": "I4mm", "property": "orbital make-up of the electronic states", "method": {"name": "r²SCAN+U (U = 1 eV on Cr), with Löwdin's projections of the states", "program": "our DFT code", "known_error": "In our tests on eleven compounds of Cr to Ni, VASP's U, which acts on other orbitals than our DFT code's, gave the d states 1 to 9 points more of the valence edge, in one made the lowest empty state another band's, and moved the d states' centre up by up to 0.4 eV and the anion's p down by up to 0.6 in the five where those were compared, while another choice of orbitals often changes a share by 10 to 60% of itself."}, "notes": ["Our DFT code projects the states on free atoms' orbitals, made orthogonal by Löwdin's method, and our own script averages over energy, so counts and shares are approximate.", "A shell's centre is the mean energy of the middle 80% of its filled states, over all its element's atoms, and its marks are the means around their 10% and 90% points. Its count includes its share of the bonds, so a formally empty shell has one too.", "What a shell has below the lowest energy that is counted, as in the 2s bands of N, O and F, is left out, so its count can be short.", "Energies are from the valence-band top, and states are counted down to −12 eV. A shell may have gaps between its marks, so its centre is a mean and needn't be a level. Weight in a distant band can pull a mark far out, and the centre too.", "The U lowers the filled states of the shell that it acts on and raises the empty ones, so these figures depend on its size.", "The shares of the highest filled and the lowest empty state are means over any states that are degenerate with them. Those within 0.3 eV can differ, since a flatter band nearby can outweigh that state.", "The rest of the states lies in shells that aren't named, such as most elements' outer s, or in no orbital, as between the atoms. Most metals' empty p shells aren't projected on, so their neighbours' counts and shares take in part of that weight.", "The empty d shell of Sr is projected on for the shares, and not for the counts.", "The d shells of Sr and Ac are wide enough to take in part of the neighbours' states, so their weight in the filled states can be too high.", "The f shell of Ac is empty in the free atom, so its count is mixed in from other states, and its weight in the filled states depends much on the projection.", "r²SCAN puts the empty f levels of Ac too low, so their share of the lowest empty states can be too high.", "The values leave out spin–orbit coupling.", "The remaining notes are on the crystal's structure and ground state.", "In our tests on oxides, the gap in r²SCAN with a U missed measured ones by 0.5 eV on average, and was about as often too wide as too narrow.", "r²SCAN+U can choose the wrong magnetic order, or give one to a crystal that really has none."], "values": {"filled_shells": {"Cr 3d": {"electrons_per_atom": 4.1, "centre_eV": -2.31, "lower_mark_eV": -4.8, "upper_mark_eV": -0.3}, "Ac 6d": {"electrons_per_atom": 1.1, "centre_eV": -3.24, "lower_mark_eV": -4.8, "upper_mark_eV": -1.6}, "Ac 5f": {"electrons_per_atom": 0.4, "centre_eV": -2.76, "lower_mark_eV": -4.8, "upper_mark_eV": -1.3}, "O 2p": {"electrons_per_atom": 5.0, "centre_eV": -2.85, "lower_mark_eV": -4.7, "upper_mark_eV": -1.3}}, "shares_within_0.3_eV_of_the_valence_band_top_percent": {"Cr 3d": 58, "O 2p": 36, "Ac 6d": 1, "Sr 4d": 1, "Ac 5f": 1, "the rest": 3}, "shares_within_0.3_eV_of_the_conduction_band_bottom_percent": {"Ac 6d": 55, "Sr 4d": 23, "Ac 5f": 9, "Cr 3d": 8, "O 2p": 3, "the rest": 2}, "shares_of_the_highest_filled_state_percent": {"Cr 3d": 60, "O 2p": 35, "Ac 6d": 2, "Sr 4d": 1, "Ac 5f": 1, "the rest": 1}, "shares_of_the_lowest_empty_state_percent": {"Ac 6d": 60, "Sr 4d": 26, "Ac 5f": 9, "O 2p": 2, "Cr 3d": 1, "the rest": 2}}, "structure": {"cell": {"a": 3.908, "c": 12.706}, "sites": [["Sr", "2a", 0, 0, 0], ["Cr", "2a", 0, 0, 0.3661], ["Ac", "2a", 0, 0, 0.7189], ["O", "2a", 0, 0, 0.1982], ["O", "2a", 0, 0, 0.5247], ["O", "4b", 0, 0.5, 0.3591]], "relaxed_in": "r²SCAN+U (U = 1 eV on Cr)", "starting_structure": "a calculated one, made by putting other elements into a structure from the Materials Project or the Crystallography Open Database and relaxing it with the learned potential PET-OMat"}, "ground_state": {"method": "r²SCAN+U", "program": "our DFT code", "energy_above_hull_meV_per_atom": 0, "magnetic_order": "antiferromagnetic"}, "run_times": {"this_property": ["Our DFT code, r²SCAN+U single point with density of states, 2 runs (14 atoms, 5×5×5 k-mesh, 1,210-point k-mesh for the density of states, spin-polarised): 96 s to 1.9 min each on 16 vCPUs (Intel Xeon).", "Of these, the runs added for the analysis of the shells (methods run: r²SCAN+U) used 30 vCPU-minutes.", "Of these, the runs added for the analysis of the band edges (methods run: r²SCAN+U) used 26 vCPU-minutes.", "A calculation may also rest on runs that weren't added for it."]}}